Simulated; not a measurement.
{"formula": "MgIn3Sn2", "space_group": "Cmmm", "property": "relaxed structure and formation energy", "method": {"name": "r²SCAN", "program": "dft", "known_error": "On alloys and other crystals with few anions or none in our tests, it missed measured formation enthalpies by 0.05 eV per atom and volumes by 1.5% on average. Its competing phases and elements may have used any of our builds. Put on one zero, their energies agreed within 0.13 meV per atom in nine of ten, but about one magnetic run in fifty ended in another state."}, "notes": ["The values with spin–orbit coupling rest on a further run, with no atom moved. All the others leave it out.", "The hull is built from a list of measured and predicted phases of these elements, in the same method. Most of those were relaxed by a learned potential and then loosely by DFT, which in a few left the potential's cell as it was.", "The states at the Fermi level are averaged over about 0.1 eV.", "A label such as In1 counts that element's sites, in the structure's order.", "The formation energy is relative to hcp Mg, tetragonal In and grey Sn.", "Our list of phases has no other structure of this formula, so none was compared.", "r²SCAN puts grey tin, the reference for Sn, about 0.1 eV per atom too far below white tin, the metal (against the real difference in Mehl et al., arXiv:2010.07168). So a metal's formation energy can be about 0.1 eV too high for each Sn atom, as our fit to measured intermetallics also finds, with a wide scatter. That changes its energy above the hull only where elemental Sn is a competing phase."], "caution": "Some of these results are doubtful; see the notes after them.", "structure": {"cell": {"a": 4.543, "b": 14.855, "c": 4.537}, "sites": [["Mg", "2a", 0, 0, 0], ["In", "2c", 0.5, 0, 0.5], ["In", "4i", 0, 0.3388, 0], ["Sn", "4j", 0, 0.1588, 0.5]], "relaxed_in": "r²SCAN", "before_relaxation": {"source": "a calculated one from the Alexandria database", "space_group": "Cmmm", "cell": {"a": 4.795, "b": 13.227, "c": 4.971}, "sites": [["Mg", "2a", 0, 0, 0], ["In", "2c", 0.5, 0, 0.5], ["In", "4i", 0, 0.3361, 0], ["Sn", "4j", 0, 0.1639, 0.5]]}}, "values": {"formation_energy_eV_per_atom": 0.032, "energy_above_hull_meV_per_atom": 97, "cohesive_energy_eV_per_atom": 2.54, "band_gap_eV": 0.0, "states_at_fermi_level_per_eV_per_atom": 0.43, "unenhanced_sommerfeld_coefficient_mJ_per_K2_per_mol_of_atoms": 1.01, "density_g_per_cm3": 6.57, "volume_Å3_per_atom": 25.52, "magnetic_order": "none", "formation_energy_with_spin_orbit_eV_per_atom": 0.033, "band_gap_with_spin_orbit_eV": 0.0, "states_at_fermi_level_with_spin_orbit_per_eV_per_atom": 0.43, "dimensions_of_bonding": 3, "is_polar": false, "nearest_neighbours_Å": {"In–Sn": 3.21, "Mg–In": 3.21}, "neighbours": {"Mg": "8 In (4 at 3.21 and 4 at 3.30 Å) and 4 Sn at 3.27 Å [cuboctahedron]", "In1": "4 Mg at 3.21 Å, 4 Sn at 3.28 Å and 4 In at 3.30 Å [cuboctahedron]", "In2": "6 Sn (4 at 3.21 and 2 at 3.51 Å), 4 In (2 at 3.30 and 2 at 3.48 Å) and 2 Mg at 3.30 Å", "Sn": "8 In (4 at 3.21, 2 at 3.28 and 2 at 3.51 Å), 2 Mg at 3.27 Å and 2 Sn at 3.53 Å [cuboctahedron]"}, "lowest_mixture_of_other_formulas": [{"formula": "In", "share_of_atoms": 0.5}, {"formula": "Mg2Sn", "space_group": "Fm-3m", "share_of_atoms": 0.25, "formation_energy_eV_per_atom": -0.26, "structure_is_from": "the Materials Project"}, {"formula": "Sn", "share_of_atoms": 0.25}], "energy_above_that_mixture_meV_per_atom": 97}, "notes_on_the_results": {"notes": ["DFT reaches this structure both by itself and after a learned potential has taken the relaxation's first steps. No distortion of lower symmetry was looked for, except any that an order of spins or orbitals brings, so the crystal may be unstable against one.", "The crystal's relaxation moved far from the starting structure.", "No lower state came from starting with parallel or opposed spins."]}, "run_times": {"relaxation_and_ground_state": ["The learned potential PET-MAD, first guess at the structure, which DFT may not use (6 atoms): 15 s on 4 vCPUs (AMD EPYC).", "r²SCAN single point, 10 runs: from 8 s (6 atoms, 216 k-points, light settings) to 19 s (12 atoms, 120 k-points, spin-polarised, light settings) on 4 vCPUs (AMD EPYC), summing to 2.0 min.", "r²SCAN single point, 3 runs (12 atoms, spin-polarised, light settings): from 7 s to 9 s (both of those: 135 k-points) on 16 vCPUs (AMD EPYC), summing to 23 s.", "r²SCAN relaxation, 5 runs (6 atoms): from 18 s (120 k-points, 9 steps) to 35 s (240 k-points, 12 steps) on 4 vCPUs (AMD EPYC), summing to 2.4 min.", "r²SCAN relaxation (6 atoms, 576 k-points, 8 steps): 19 s on 16 vCPUs (AMD EPYC).", "r²SCAN single point with band energies (6 atoms, 288 k-points, bands at 262 k-points): 8 s on 16 vCPUs (AMD EPYC).", "r²SCAN single point with density of states (6 atoms, 189 k-points, 1,512-point k-mesh for the density of states): 7 s on 16 vCPUs (AMD EPYC).", "r²SCAN+SOC single point with density of states (6 atoms, 189 k-points, 1,512-point k-mesh for the density of states): 21 s on 16 vCPUs (AMD EPYC).", "Together these used 39 vCPU-minutes."]}}